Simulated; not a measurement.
{"formula": "CsBS2", "space_group": "R-3c", "property": "electric field gradients and quadrupole couplings", "method": {"name": "r²SCAN+rVV10", "program": "dft", "known_error": "In our tests on 74 crystals, 83 quadrupole couplings of various elements lay typically 10% from the measured ones, and within 25% four times in five, though small ones can be far off."}, "notes": ["The gradients are for atoms at rest. Vzz is the tensor's principal value of largest size. A coupling is the size of eQVzz/h, for the isotope's tabulated quadrupole moment Q (Stone, IAEA, INDC(NDS)-0833, 2021). A site's number counts its element's sites in the structure's order.", "The remaining notes are on the crystal's structure and ground state.", "The gap in r²SCAN+rVV10 is typically 20 to 30% too narrow, by our tests."], "caution": "Some of these results are doubtful; see the notes after them.", "values": {"sites": {"Cs": {"Vzz_1e21_V_per_m2": 1.59, "asymmetry": 0.8, "isotope": "133Cs", "quadrupole_coupling_size_MHz": 0.132, "highest_NQR_line_MHz": 0.026}, "B": {"Vzz_1e21_V_per_m2": 2.35, "asymmetry": 0.39, "Vzz_axis": "along c", "isotope": "11B", "quadrupole_coupling_size_MHz": 2.3, "highest_NQR_line_MHz": 1.18}, "S1": {"Vzz_1e21_V_per_m2": -9.85, "asymmetry": 0.82, "isotope": "33S", "quadrupole_coupling_size_MHz": 16.5, "highest_NQR_line_MHz": 9.15}, "S2": {"Vzz_1e21_V_per_m2": 9.86, "asymmetry": 0.26, "isotope": "33S", "quadrupole_coupling_size_MHz": 16.6, "highest_NQR_line_MHz": 8.37}}}, "structure": {"cell": {"a": 16.384, "c": 9.229}, "sites": [["Cs", "18e", 0.4432, 0, 0.25], ["B", "18e", 0.1099, 0, 0.25], ["S", "18e", 0.2182, 0, 0.25], ["S", "18e", 0.8862, 0, 0.25]], "relaxed_in": "r²SCAN+rVV10", "starting_structure": "a guess, made by putting other elements into another crystal's structure, and relaxing or resizing it with learned potentials"}, "ground_state": {"method": "r²SCAN+rVV10", "program": "dft", "energy_above_hull_meV_per_atom": 0, "magnetic_order": "none"}, "notes_on_the_results": {"notes": ["By Löwdin's projections, B's p orbital along the axis of Vzz holds 0.62 electrons, and the two across it 0.83 each on average. These counts move charge from anions to cations, so they compare only between sites with like neighbours, and to about 0.03 electron. In our tests such counts followed large changes of a gradient, but not always those of about 10%.", "Where the asymmetry is near 1, Vzz's sign and axis say little."]}, "run_times": {"this_property": ["r²SCAN+rVV10 single point with electric field gradients (24 atoms, 4×4×4 k-mesh): 17 s on 16 vCPUs (Intel Xeon).", "r²SCAN+rVV10 single point (24 atoms, 4×4×4 k-mesh): 17 s on 16 vCPUs (AMD EPYC).", "Together these used 9.1 vCPU-minutes."]}}